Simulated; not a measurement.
{"formula": "RhPd7Pt4", "space_group": "P-3m1", "property": "magnetic ground state among collinear orders", "method": {"name": "r²SCAN", "program": "dft", "known_error": "On metals with no moment on V to Ni or in an f shell in our tests, it told rightly whether a magnet has a net moment or is an antiferromagnet in 4 of 7, gave moments to 7 of 18 that have no magnetic order, and made weak magnets' moments several times too large. Its competing phases and elements may have used any of our builds. Put on one zero, their energies agreed within 0.13 meV per atom in nine of ten, but about one magnetic run in fifty ended in another state."}, "notes": ["The moments are spins alone, and a site's is that within a sphere whose radius is about 0.4 of its atom's shortest bond.", "A label such as Pd1 counts that element's sites, in the structure's order.", "The values with spin–orbit coupling rest on a further run, with no atom moved and the spins started along c. All the others leave it out.", "The magnetic orders were compared without spin–orbit coupling, which is strong on Rh, and can change which is lowest.", "r²SCAN can give a metal moments that are too large, or that the real one lacks, and can choose the wrong order."], "caution": "Some of these results are doubtful; see the notes after them.", "values": {"magnetic_order": "ferromagnetic", "kind_of_order_is_decided_in_this_method": false, "net_moment_μB_per_formula_unit": 4.6, "magnetisation_T": 0.3, "site_moments_μB": {"Rh": 1.11, "Pd1": 0.35, "Pd2": 0.33, "Pd3": 0.44, "Pd4": 0.35, "Pt1": 0.29, "Pt2": 0.25}, "spin_polarisation_at_fermi_level_percent": -25, "with_spin_orbit": {"sizes_of_spin_moments_μB": {"Rh": 1.11, "Pd": {"from": 0.21, "to": 0.41}, "Pt": 0.18}, "net_spin_moment_μB_per_formula_unit": 3.73}, "without_it_on_the_same_k_points": {"sizes_of_spin_moments_μB": {"Rh": 1.19, "Pd": {"from": 0.36, "to": 0.47}, "Pt": 0.28}, "net_spin_moment_μB_per_formula_unit": 4.92}, "list_of_orders": [{"order": "parallel spins", "energy_meV_per_magnetic_atom": 0}, {"order": "spins opposed in none of the Pd1–Pd4 pairs at 4.85 Å and all of the Pd3–Pd4 pairs at 6.88 Å", "energy_meV_per_magnetic_atom": 8.8}, {"order": "spins opposed in half of the Pd1–Pd4 pairs at 4.85 Å and none of the Pd3–Pd4 pairs at 6.88 Å", "energy_meV_per_magnetic_atom": 23}]}, "structure": {"cell": {"a": 2.755, "c": 27.332}, "sites": [["Rh", "1a", 0, 0, 0], ["Pd", "1b", 0, 0, 0.5], ["Pd", "2c", 0, 0, 0.2496], ["Pd", "2d", "1/3", "2/3", 0.0807], ["Pd", "2d", "1/3", "2/3", 0.3323], ["Pt", "2d", "1/3", "2/3", 0.5837], ["Pt", "2d", "1/3", "2/3", 0.8347]], "relaxed_in": "r²SCAN", "starting_structure": "a calculated one from the Alexandria database"}, "ground_state": {"method": "r²SCAN", "program": "dft", "energy_above_hull_meV_per_atom": 19}, "notes_on_the_results": {"notes": ["By their coarse meshes of k-points, the list's energies can be several meV off.", "The polarisation is averaged over about 0.1 eV, and is negative since it favours the minority spin.", "The magnetic order is undecided, since the lowest states are too close to rank with confidence. One of them has a net moment of 0.3 μB per formula unit, and the values are for another.", "This is the lowest state found from 11 collinear starts. The list's distances and energies, per Rh, are from rougher runs with fewer k-points, on the structure relaxed from parallel spins. Most of the moment lies outside the spheres of the atoms that count as magnetic, so these energies aren't couplings between those atoms' spins. The list leaves out further states, from +25 up.", "By our own fit to the orders' energies, the couplings compete. So a non-collinear order, which this search leaves out, may be lower."]}}